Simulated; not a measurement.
{"formula": "KCrSn2Br8", "space_group": "P-1", "property": "Mössbauer parameters", "of": {"nucleus": "119Sn"}, "method": {"name": "r²SCAN+rVV10", "program": "dft", "known_error": "In our tests its isomer shifts missed 27 measured ones by 0.12 mm/s on average, and its splittings were typically a quarter off, and too large for tin(II)."}, "notes": ["The parameters are for atoms at rest. Velocities are for the γ ray of 23.87 keV. They are calculated without the U, on the structure and in the magnetic order that r²SCAN+U+rVV10 gave. The splitting has the sign of eQVzz, for the excited level's tabulated quadrupole moment Q of −132 mb (Stone, IAEA, INDC(NDS)-0833, 2021).", "The hyperfine field rests on the calculated magnetic order, leaves out its orbital and dipolar parts, and isn't given as a value. At Sb in Pd₂MnSb it was 15% too large (Phys. Rev. C 13, OSTI 7362589).", "The isomer shift is against CaSnO₃ or SnO₂, from the density at the nucleus by a straight line that is fitted to the measured shifts of 27 sites. How well it ranks similar crystals hasn't been tested.", "Spin–orbit coupling is left out, which can move the gradients at and beside Sn. In our tests it moved some heavy elements' by next to nothing, and Bi's in Bi₂Se₃ by over half.", "The gradients are those of the magnetic state, whose order, uneven filling of the orbitals or slight distortion can give a site a gradient or an asymmetry that the structure's symmetry forbids.", "The remaining notes are on the crystal's structure and ground state.", "In our tests on five chlorides and bromides, the gap in r²SCAN with a U was up to 1.5 eV too narrow.", "r²SCAN+U+rVV10 can choose the wrong magnetic order, or give one to a crystal that really has none."], "caution": "The crystal's structure or ground state is in some doubt; see the notes after the results.", "values": {"sites": {"Sn": {"isomer_shift_mm_per_s": 3.93, "quadrupole_splitting_mm_per_s": 0.61, "Vzz_1e21_V_per_m2": -7.31, "asymmetry": 0.27, "Vzz_axis": "at 22° to its shortest bond (to Br)", "contact_hyperfine_field_T": null}}}, "structure": {"cell": {"a": 6.917, "b": 6.878, "c": 8.496, "alpha": 89.8, "beta": 109.22, "gamma": 99.6}, "sites": [["K", "1a", 0, 0, 0], ["Cr", "1b", 0, 0, 0.5], ["Sn", "2i", 0.6551, 0.5451, 0.2729], ["Br", "2i", 0.1043, 0.7126, 0.3895], ["Br", "2i", 0.2218, 0.2239, 0.3674], ["Br", "2i", 0.2536, 0.5487, 1.0068], ["Br", "2i", 0.3151, 0.04, 0.7681]], "relaxed_in": "r²SCAN+U+rVV10 (U = 1 eV on Cr)", "starting_structure": "a calculated one from the Alexandria database"}, "ground_state": {"method": "r²SCAN+U+rVV10", "program": "dft", "energy_above_hull_meV_per_atom": 48, "magnetic_order": "ferromagnetic", "kind_of_order_is_decided_in_this_method": false}, "notes_on_the_results": {"notes": ["At Sn the calculation gives a contact hyperfine field of −2.1 T, counted as positive along the crystal's net spin moment.", "By Löwdin's projections, Sn's valence shell holds 1.93 s and 1.47 p electrons, of which the p orbital along the axis of Vzz holds 0.54 electrons, and the two across it 0.46 each on average. These counts move charge from anions to cations, so they compare only between sites with like neighbours, and to about 0.03 electron. In our tests an imbalance of under 0.2 electron followed the gradient poorly. In a few test crystals an s electron was worth about +3.6 mm/s of shift, and a p electron −0.4.", "The remaining notes are on the crystal's structure and ground state.", "The crystal's relaxation moved far from the starting structure.", "The crystal's strongest bonds, judged by their lengths, formed layers before its relaxation, and now form a three-dimensional network.", "The magnetic order is undecided, since the lowest states are too close to rank with confidence.", "The gap depends on the order: in r²SCAN+U+rVV10 and on the same k-points, another state, with opposed spins and no net moment, has a gap that is 0.11 eV wider."]}, "run_times": {"this_property": ["r²SCAN+rVV10 single point, 2 runs (12 atoms, spin-polarised): 18 s (36 k-points) and 24 s (120 k-points) on 16 vCPUs (Intel Xeon).", "r²SCAN+rVV10 single point with electric field gradients (12 atoms, 120 k-points, spin-polarised): 51 s on 16 vCPUs (Intel Xeon).", "r²SCAN+rVV10 single point (12 atoms, 120 k-points, spin-polarised): 63 s on 16 vCPUs (Intel Xeon).", "Together these used 42 vCPU-minutes."]}}